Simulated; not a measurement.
{"formula": "MgIr2Zn3Ge2", "space_group": "P3m1", "property": "relaxed structure and formation energy", "method": {"name": "r²SCAN", "program": "our DFT code", "known_error": "On alloys and other crystals with few anions or none in our tests, it missed measured formation enthalpies by 0.05 eV per atom and volumes by 1.5% on average. Its competing phases and elements may have used one too. Put on one zero, their energies agreed within 0.13 meV per atom in nine of ten, but about one magnetic run in fifty ended in another state."}, "notes": ["A learned potential took the relaxation's first steps, and DFT finished it. No distortion of lower symmetry was looked for, except any that an order of spins or orbitals brings, so the crystal may be unstable against one.", "The values with spin–orbit coupling rest on a further run, with no atom moved. All the others leave it out. In our tests on six compounds, our DFT code and VASP differed by 0.01 eV per atom on average in the coupling's effect on the formation energy.", "The hull is built from a list of measured and predicted phases of these elements, in the same method. Most of those were relaxed by a learned potential and then loosely by DFT, which in a few left the potential's cell as it was.", "In our tests the cohesive energies of 22 transition metals missed by 0.4 eV per atom on average, and a compound carries its elements' errors in proportion.", "The states at the Fermi level are averaged over about 0.1 eV.", "A label such as Ir1 counts that element's sites, in the structure's order.", "The formation energy is relative to hcp Mg, fcc Ir, hcp Zn and diamond Ge.", "Our list of phases has no other structure of this formula, so none was compared."], "structure": {"cell": {"a": 4.181, "c": 8.345}, "sites": [["Mg", "1a", 0, 0, 0], ["Ir", "1a", 0, 0, 0.3288], ["Ir", "1b", "1/3", "2/3", 0.8232], ["Zn", "1a", 0, 0, 0.6427], ["Zn", "1b", "1/3", "2/3", 0.1547], ["Zn", "1b", "1/3", "2/3", 0.5056], ["Ge", "1c", "2/3", "1/3", 0.3207], ["Ge", "1c", "2/3", "1/3", 0.8189]], "relaxed_in": "r²SCAN", "before_relaxation": {"source": "a calculated one from the Open Quantum Materials Database", "space_group": "P3m1", "cell": {"a": 4.224, "c": 8.415}, "sites": [["Mg", "1a", 0, 0, 0], ["Ir", "1a", 0, 0, 0.3281], ["Ir", "1b", "1/3", "2/3", 0.8232], ["Zn", "1a", 0, 0, 0.6421], ["Zn", "1b", "1/3", "2/3", 0.1521], ["Zn", "1b", "1/3", "2/3", 0.5052], ["Ge", "1c", "2/3", "1/3", 0.3207], ["Ge", "1c", "2/3", "1/3", 0.8188]]}}, "values": {"formation_energy_eV_per_atom": -0.356, "energy_above_hull_meV_per_atom": 0, "cohesive_energy_eV_per_atom": 3.87, "band_gap_eV": 0.0, "states_at_fermi_level_per_eV_per_atom": 0.17, "unenhanced_sommerfeld_coefficient_mJ_per_K2_per_mol_of_atoms": 0.41, "density_g_per_cm3": 9.86, "volume_Å3_per_atom": 15.79, "magnetic_order": "none", "formation_energy_with_spin_orbit_eV_per_atom": -0.345, "band_gap_with_spin_orbit_eV": 0.0, "states_at_fermi_level_with_spin_orbit_per_eV_per_atom": 0.19, "dimensions_of_bonding": 3, "is_polar": true, "nearest_neighbours_Å": {"Ir–Ge": 2.41, "Ir–Zn": 2.62, "Mg–Zn": 2.74}, "neighbours": {"Mg": "4 Zn (3 at 2.74 and 1 at 2.98 Å), 4 Ir (1 at 2.74 and 3 at 2.83 Å) and 3 Ge at 2.85 Å", "Ir1": "3 Ge at 2.41 Å, 7 Zn (1 at 2.62, 3 at 2.82 and 3 at 2.83 Å) and 1 Mg at 2.74 Å", "Ir2": "3 Ge at 2.41 Å, 5 Zn (1 at 2.65, 1 at 2.77 and 3 at 2.84 Å) and 3 Mg at 2.83 Å", "Zn1": "4 Ir (1 at 2.62 and 3 at 2.84 Å), 3 Zn at 2.67 Å, 3 Ge at 2.83 Å and 1 Mg at 2.98 Å", "Zn2": "3 Mg at 2.74 Å, 4 Ir (1 at 2.77 and 3 at 2.82 Å), 3 Ge at 2.78 Å and 1 Zn at 2.93 Å", "Zn3": "4 Ir (1 at 2.65 and 3 at 2.83 Å), 4 Zn (3 at 2.67 and 1 at 2.93 Å) and 3 Ge at 2.86 Å", "Ge1": "3 Ir at 2.41 Å and 6 Zn (3 at 2.78 and 3 at 2.86 Å)", "Ge2": "3 Ir at 2.41 Å, 3 Zn at 2.83 Å and 3 Mg at 2.85 Å"}, "lowest_mixture_of_other_formulas": [{"formula": "MgIrGe", "space_group": "Pnma", "share_of_atoms": 0.375, "formation_energy_eV_per_atom": -0.531, "structure_is_from": "OQMD"}, {"formula": "IrZn2Ge", "space_group": "P6_3/mmc", "share_of_atoms": 0.357, "formation_energy_eV_per_atom": -0.276, "structure_is_from": "Alexandria"}, {"formula": "Ir2Zn11", "space_group": "I-43m", "share_of_atoms": 0.232, "formation_energy_eV_per_atom": -0.225, "structure_is_from": "the Materials Project"}, {"formula": "Ge", "share_of_atoms": 0.036}], "energy_above_that_mixture_meV_per_atom": -7}, "notes_on_the_results": {"notes": ["The relaxed crystal is itself among the listed phases, one from OQMD.", "No lower state came from starting with parallel spins."]}, "run_times": {"relaxation_and_ground_state": ["The learned potential PET-MAD, first guess at the structure, which DFT may not use (8 atoms): 11 s on 4 vCPUs (Intel Xeon).", "Our DFT code, r²SCAN single point, 5 runs (8 atoms): from 9 s (375 k-points, light settings) to 27 s (882 k-points) on 4 vCPUs (AMD EPYC), summing to 84 s.", "Our DFT code, r²SCAN relaxation, 2 runs (8 atoms): 11 s (375 k-points, 6 steps) and 19 s (882 k-points, 5 steps) on 16 vCPUs (AMD EPYC).", "Our DFT code, r²SCAN single point with band energies (8 atoms, 450 k-points, bands at 212 k-points): 11 s on 16 vCPUs (AMD EPYC).", "Our DFT code, r²SCAN single point with density of states (8 atoms, 196 k-points, 1,568-point k-mesh for the density of states): 20 s on 4 vCPUs (AMD EPYC).", "Our DFT code, r²SCAN+SOC single point with density of states (8 atoms, 196 k-points, 1,568-point k-mesh for the density of states): 30 s on 16 vCPUs (AMD EPYC).", "Together these used 27 vCPU-minutes."]}}